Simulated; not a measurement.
{"formula": "MgPd2Al2", "space_group": "P4/mbm", "property": "plasma frequency and Fermi velocity", "method": {"name": "r²SCAN", "program": "The DFT code and BoltzTraP2 26.3.1", "known_error": "In our tests on 28 metals, its plasma frequencies missed the measured ones by 13% in the median and were mostly too high, most of all in the magnets Fe and FeSn, at 1.7 and 2.6 times the measured."}, "notes": ["BoltzTraP2 interpolated the bands from 345 irreducible k-points. The sums over the Fermi surface are at 300 K, without spin–orbit coupling. The plasma frequency is Drude's, unscreened. All electrons are taken to have one mean free path λ, which isn't calculated. Correlations that make electrons heavier are left out."], "caution": "The crystal's structure or ground state is in some doubt; see the notes after the results.", "values": {"plasma_frequency_eV": 5.29, "rms_fermi_velocity_1e5_m_per_s": 8.64, "resistivity_times_mean_free_path_1e-16_ohm_m2": 15.9, "lowest_plasma_frequency_eV": 5.16, "highest_plasma_frequency_eV": 5.36, "resistivity_times_mean_free_path_along_best_axis_1e-16_ohm_m2": 15.3, "resistivity_times_mean_free_path_along_worst_axis_1e-16_ohm_m2": 16.3}, "structure": {"cell": {"a": 7.319, "c": 2.909}, "sites": [["Mg", "2a", 0, 0, 0], ["Pd", "4h", 0.1656, 0.6656, 0.5], ["Al", "4g", 0.3692, 0.8692, 0]], "relaxed_in": "r²SCAN", "starting_structure": "a calculated one from the Alexandria database"}, "ground_state": {"method": "r²SCAN", "program": "dft", "energy_above_hull_meV_per_atom": 49, "magnetic_order": "none"}, "notes_on_the_results": {"notes": ["The plasma frequency is 5.36 eV in the ab plane and 5.16 along c, with a root mean square of 5.29. On their own k-mesh, these sums have 0.22 states per eV and atom at the Fermi level.", "The resistivity times λ is 16.3 × 10⁻¹⁶ Ω m² in the ab plane and 15.3 along c, with a harmonic mean of 15.9.", "The remaining notes are on the crystal's structure and ground state.", "Another structure of this formula, one from Alexandria in space group P4/mbm too but with its atoms arranged differently, lies 13 meV per atom below the crystal."]}, "run_times": {"this_property": ["r²SCAN single point with band energies (10 atoms, 288 k-points, bands at 66 k-points): 18 s on 4 vCPUs (Intel Xeon).", "r²SCAN single point with band energies, 4 runs (10 atoms, 288 k-points): from 10 s (bands at 147 k-points) to 13 s (bands at 320 k-points) on 16 vCPUs (Intel Xeon), summing to 47 s.", "BoltzTraP2, band interpolation and Boltzmann transport, 3 runs (10 atoms, 4 bands): from 6 s (66 irreducible k-points) to 8 s (147 irreducible k-points) on 4 vCPUs (AMD EPYC), summing to 21 s.", "Together these used 15 vCPU-minutes."]}}